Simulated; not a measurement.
{"formula": "Pb2PdO6", "space_group": "Pnnm", "property": "refractive index and optical absorption", "method": {"name": "r²SCAN by independent particles, moved to HSE06's gap, without excitons, local fields, phonons or spin–orbit coupling", "program": "dft", "known_error": "In our tests on 54 crystals with direct gaps over 1.2 eV, it missed the refractive index measured below the gap by 3% on average, while Abbe numbers were about a quarter too high, and absorption near the edge was often only half the measured."}, "notes": ["The onsets share the error of HSE06's gap. We have no test on such crystals, and in our tests on nine compounds of Pd, Pt or Ir without moments, none an oxide, fluoride or chloride, HSE06 missed the measured gap by 0.3 eV on average, either way."], "caution": "Some of these results are doubtful; see the notes after them.", "values": {"refractive_index_at_long_wavelengths": 2.57, "electronic_permittivity": 6.61, "refractive_index_at_589_nm": 2.84, "refractive_index_at_589_nm_by_polarisation": {"along a": 2.67, "along b": 2.89, "along c": 2.96}, "birefringence_at_long_wavelengths": 0.216, "birefringence_at_589_nm": 0.289, "abbe_number": null, "onset_of_direct_absorption_at_1_per_μm_eV": 2.45, "onset_above_band_gap_eV": 0.8, "onset_of_direct_absorption_at_10_per_μm_eV": 2.99, "direct_absorption_at_589_nm_per_μm": 0.42, "efficiency_of_an_ideal_solar_cell_0.5_μm_thick_by_direct_absorption_percent": 11.5}, "structure": {"cell": {"a": 4.982, "b": 5.563, "c": 8.893}, "sites": [["Pb", "4e", 0, 0, 0.1908], ["Pd", "2c", 0, 0.5, 0], ["O", "4g", 0.1978, 0.1921, 0], ["O", "8h", 0.2187, 0.6597, 0.1575]], "relaxed_in": "r²SCAN", "starting_structure": "a calculated one from the Alexandria database"}, "ground_state": {"method": "r²SCAN", "program": "dft", "energy_above_hull_meV_per_atom": 4, "magnetic_order": "none"}, "notes_on_the_results": {"notes": ["Every transition is moved up by 1.09 eV, which makes the least direct gap 1.96 eV, as in HSE06. The band gap in HSE06 is 1.65 eV, and without phonons nothing is absorbed between the two.", "The transition across r²SCAN's least direct gap, at Γ, is forbidden or nearly so: its Kane energy 2|p|²/m is under 0.01 eV. The first transition at that point whose mean Kane energy is 1 eV or more lies 0.78 eV higher.", "Direct absorption that is under 1 per μm, but can still matter in a thick piece, begins at the least direct gap of 1.96 eV.", "Some polarisation reaches 1 per μm at 2.08 eV, and at 2.65 eV all of them do, a spread of 0.57 eV. By axis, it is first reached at 2.53 eV along a, 2.65 eV along b and 2.08 eV along c.", "Up to 9 eV, the mean ε₂, smoothed by 0.1 eV, has a peak of 10 at 5.1 eV.", "Light of 589 nm lies above the direct gap, so the index there is the real part of a complex one, which we haven't tested and which can change fast with the wavelength. The mean index rises by 0.2753 from 656 to 486 nm, for an Abbe number of 6.7, which doesn't count, since the crystal absorbs at or near those wavelengths.", "Sunlight (AM1.5G) offers 24.0 mA/cm² above the band gap of 1.65 eV, of which a film 500 nm thick on a mirror, with no reflection at its front, absorbs 9.4 by direct transitions. With only the radiative loss of a perfect absorber with that gap, a film's efficiency would be 11.5%. With so indirect a gap a real film also absorbs with a phonon's help, as silicon does, and could be far more efficient. That is as uncertain as the absorption near the edge.", "The shift exceeds the gap that it corrects, so the strength of the absorption near the edge is uncertain. If p, d or f levels of Pb form a band edge, spin–orbit coupling mixes them, which can brighten a weak or forbidden transition, though not one that parity forbids, and can shrink the spread between polarisations.", "The remaining notes are on the crystal's structure and ground state.", "In our tests on compounds of Rh, Ir, Pd, Pt or Au with oxygen or a halogen, so narrow a gap in r²SCAN was typically 45 to 65% narrower than HSE06's, which may itself be too wide."]}, "run_times": {"this_property": ["HSE06 single point with band energies (18 atoms, 64 k-points, bands at 1 k-point): 53 s on 16 vCPUs (Intel Xeon).", "r²SCAN single point with independent-particle optics (18 atoms, 144 k-points, 72-point k-mesh for the optics, 146 bands, k·p interpolation between the k-points): 2.5 min on 4 vCPUs (Intel Xeon).", "r²SCAN single point with independent-particle optics (18 atoms, 144 k-points, 1 k-point for the optics, 34 empty bands): 52 s on 4 vCPUs (Intel Xeon).", "Together these used 28 vCPU-minutes."]}}